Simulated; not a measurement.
{"formula": "Ce2Rh3Ge5", "space_group": "Ibam", "property": "magnetic moments under pressure", "method": {"name": "r²SCAN, from cells of slightly less and more volume with the shape and atoms relaxed, at 0 K", "program": "dft", "known_error": "In our tests of r²SCAN on three strongly magnetic metals, the net moment's fall with pressure was within 12% of the measured one in two of them, but three times too small in YFe₂, and in 29 crystals whose d ln m/d ln V was 1 or more, another meta-GGA found no magnetic order in half, and typically differed by a factor of two in the rest."}, "notes": ["The remaining notes are on the crystal's structure and ground state.", "r²SCAN leaves the 4f electron of trivalent Ce at the Fermi level, which can make an insulator a metal. A partly filled 4f shell has several states in r²SCAN, and a calculation can end in one that is up to 0.1 eV per atom above the lowest.", "r²SCAN can give a metal moments that are too large, or that the real one lacks, and can choose the wrong order."], "caution": "Some of these results are doubtful; see the notes after them.", "structure": {"cell": {"a": 10.117, "b": 12.013, "c": 6.058}, "sites": [["Ce", "8j", 0.231, 0.3671, 0], ["Rh", "4a", 0, 0, 0.25], ["Rh", "8j", 0.1077, 0.6409, 0], ["Ge", "4b", 0.5, 0, 0.25], ["Ge", "8g", 0, 0.2235, 0.25], ["Ge", "8j", 0.158, 0.1002, 0]], "relaxed_in": "r²SCAN", "starting_structure": "a calculated one from the Materials Project"}, "values": {"log_moment_slope_with_log_volume": null, "hydrostatic_bulk_modulus_GPa": null}, "ground_state": {"method": "r²SCAN", "program": "dft", "energy_above_hull_meV_per_atom": 0, "magnetic_order": "ferrimagnetic", "kind_of_order_is_decided_in_this_method": false}, "notes_on_the_results": {"notes": ["The moments end in another state, even with no strain, so the numbers that follow may be far off, and don't count as results. With 2% less and more volume (steps of 0.02 in ln V), and the shape and atoms relaxed, in the same magnetic order, the pressure changes by +2.57 and −2.35 GPa, which is a bulk modulus of 123 GPa. Each 1% of volume changes a by 0.22%, b by 0.31% and c by 0.46%. The integral of the spin density's size, which is 0.22 μB per atom, changes by −4.33% when squeezed and by +3.42% when stretched, so d ln m/d ln V is 1.94. The net moment changes by −0.420 and −0.485 μB per formula unit.", "Its elastic constants didn't settle whether the structure is mechanically stable, and these results are for it with its symmetry kept.", "The remaining notes are on the crystal's structure and ground state.", "The magnetic order is undecided, since the lowest states are too close to rank with confidence."]}, "run_times": {"this_property": ["r²SCAN relaxation in a fixed cell, 7 runs (20 atoms, 256 k-points, spin-polarised): from 13 min (6 steps) to 43 min (5 steps) on 16 vCPUs, summing to 2.9 h.", "r²SCAN relaxation in a fixed cell (20 atoms, 256 k-points, spin-polarised, 4 steps): 51 min on 32 vCPUs (Intel Xeon).", "r²SCAN relaxation in a fixed cell, with its SCF unconverged (20 atoms, 256 k-points, spin-polarised): 17 min on 16 vCPUs (Intel Xeon).", "Together these used 78 vCPU-hours."]}}